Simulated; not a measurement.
{"formula": "Co3ZnAl2", "space_group": "P4/mmm", "property": "relaxed structure and formation energy", "method": {"name": "r²SCAN", "program": "dft", "known_error": "On magnetic metals in our tests, it missed measured formation enthalpies by 0.08 eV per atom and volumes by 2% on average. Its competing phases and elements may have used any of our builds. Put on one zero, their energies agreed within 0.13 meV per atom in nine of ten, but about one magnetic run in fifty ended in another state."}, "notes": ["A learned potential took the relaxation's first steps, and DFT finished it. No distortion of lower symmetry was looked for, except any that an order of spins or orbitals brings, so the crystal may be unstable against one.", "The hull is built from a list of measured and predicted phases of these elements, in the same method. Most of those were relaxed by a learned potential and then loosely by DFT, which in a few left the potential's cell as it was.", "In our tests the cohesive energies of 22 transition metals missed by 0.4 eV per atom on average, and a compound carries its elements' errors in proportion.", "The states at the Fermi level are averaged over about 0.1 eV.", "A label such as Co1 counts that element's sites, in the structure's order.", "The formation energy is relative to ferromagnetic fcc Co (lower in r²SCAN than its usual form), hcp Zn and fcc Al.", "Our list of phases has no other structure of this formula, so none was compared.", "r²SCAN puts the magnetic metals Cr, Fe and Co too low in energy beside many of their compounds, so one that has been made can seem unstable, most of all where that element is among its competing phases. In our tests, the formation energies of CoSb, Co₂P, Zr₂Co, HfCo₂, FeGe, FeSi and Cr₃Si lay about 0.1 to 0.2 eV per atom above measured ones, but those of Pt's alloys with Cr or Fe (CrPt₃, FePt, FePt₃ and Fe₃Pt) lay about as far below."], "caution": "Some of these results are doubtful; see the notes after them.", "structure": {"cell": {"a": 2.825, "c": 8.576}, "sites": [["Co", "1a", 0, 0, 0], ["Co", "2g", 0, 0, 0.3296], ["Zn", "1d", 0.5, 0.5, 0.5], ["Al", "2h", 0.5, 0.5, 0.1674]], "relaxed_in": "r²SCAN", "before_relaxation": {"source": "a calculated one from the Alexandria database", "space_group": "P4/mmm", "cell": {"a": 2.857, "c": 8.583}, "sites": [["Co", "1a", 0, 0, 0], ["Co", "2g", 0, 0, 0.3279], ["Zn", "1d", 0.5, 0.5, 0.5], ["Al", "2h", 0.5, 0.5, 0.1683]]}}, "values": {"formation_energy_eV_per_atom": -0.322, "energy_above_hull_meV_per_atom": 55, "cohesive_energy_eV_per_atom": 4.13, "band_gap_eV": 0.0, "states_at_fermi_level_per_eV_per_atom": 0.32, "unenhanced_sommerfeld_coefficient_mJ_per_K2_per_mol_of_atoms": 0.76, "density_g_per_cm3": 7.19, "volume_Å3_per_atom": 11.41, "magnetic_order": "antiferromagnetic", "kind_of_order_is_decided_in_this_method": true, "net_moment_μB_per_formula_unit": 0.0, "dimensions_of_bonding": 3, "is_polar": false, "nearest_neighbours_Å": {"Co–Al": 2.43, "Co–Zn": 2.47}, "neighbours": {"Co1": "8 Al at 2.46 Å and 6 Co (4 at 2.82 and 2 at 2.83 Å)", "Co2": "4 Al at 2.43 Å, 4 Zn at 2.47 Å and 5 Co (4 at 2.82 and 1 at 2.83 Å)", "Zn": "8 Co at 2.47 Å, 4 Zn at 2.82 Å and 2 Al at 2.85 Å", "Al": "8 Co (4 at 2.43 and 4 at 2.46 Å), 5 Al (4 at 2.82 and 1 at 2.87 Å) and 1 Zn at 2.85 Å"}, "lowest_mixture_of_other_formulas": [{"formula": "CoAl", "space_group": "Pm-3m", "share_of_atoms": 0.667, "formation_energy_eV_per_atom": -0.537, "structure_is_from": "the Materials Project"}, {"formula": "Co2Zn3", "space_group": "P4_132", "share_of_atoms": 0.278, "formation_energy_eV_per_atom": -0.069, "structure_is_from": "our own calculations"}, {"formula": "Co", "share_of_atoms": 0.056}], "energy_above_that_mixture_meV_per_atom": 55}, "notes_on_the_results": {"notes": ["The relaxed crystal is itself among the listed phases, one from Alexandria.", "DFT often gives a metal weak moments that the real one lacks, so this one's may not be real."]}, "run_times": {"relaxation_and_ground_state": ["The learned potential PET-OMat, first guess at the structure, which DFT may not use (6 atoms): 12 s on 4 vCPUs (AMD EPYC).", "r²SCAN single point, 20 runs: from 5 s (6 atoms, 486 k-points, light settings) to 21 s (12 atoms, 300 k-points, spin-polarised, light settings) on 4 vCPUs (AMD EPYC), summing to 3.6 min.", "r²SCAN single point, 3 runs (12 atoms, spin-polarised): from 11 s (400 k-points, light settings) to 13 s (675 k-points) on 16 vCPUs (AMD EPYC), summing to 35 s.", "r²SCAN relaxation, 2 runs (6 atoms): 10 s (588 k-points, 6 steps) and 15 s (486 k-points, 10 steps) on 4 vCPUs (AMD EPYC).", "r²SCAN relaxation, 2 runs: 7 s (6 atoms, 1,296 k-points, 4 steps) and 14 s (12 atoms, 400 k-points, spin-polarised, 5 steps) on 16 vCPUs (AMD EPYC).", "r²SCAN single point with band energies (12 atoms, 675 k-points, bands at 157 k-points, spin-polarised): 20 s on 16 vCPUs (AMD EPYC).", "Together these used 37 vCPU-minutes."]}}